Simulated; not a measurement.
{"material": "amorphous SiO₂/largely crystalline HfO₂ with an oxide layer of 75% Ti and 25% Mo", "family": "dipole layers between amorphous silica and largely crystalline hafnia", "design": {"dopant": "Ti", "codopant": "Mo", "share": 25}, "added_cations_1e14_per_cm2": {"Mo": 1.81, "Ti": 5.44}, "method": "Learned potentials made this structure. NEP89 quenched the two films, and PET-MAD relaxed them, and then, with every mass set to 25 u, melted the middle of the stack at 5000 K, held it at 3200 K for 4.5 ps, cooled it to 1400 K in 9 ps and then to 100 K, and relaxed it. r²SCAN at 500 eV (PAW, Γ point, dipole correction) then relaxed it for up to 12 steps, towards 0.12 eV/Å. Atoms tagged 0 stayed where the potentials put them, and those tagged 2 moved as one body. The undoped stacks' and crystalline oxides' values were calculated beforehand in the DFT code, with the same PAW files. A threshold shift is the vacuum step of a blank, which is the same stack with a layer of HfO₂, less this stack's.", "check_against_measurements": "This method missed its check: for six elements, differences between mean shifts were 0.32 V off, where 0.25 was allowed and predicting no change gives 0.44. That supports a large change's direction, and not its size. The other quantities are unchecked. No measured shift was compared for Mo. Measured with Ti alone, in other stacks: about +0.25 V for 1 nm of its oxide (Maeng et al., Applied Physics Letters 96, 082905, 2010).", "limits": "There is no silicon channel, gate metal or fixed charge, and the layer was put at the interface by hand. The potentials have no explicit long-range electrostatics. PET-MAD's energies favour large dipoles more than r²SCAN's do, so it probably exaggerates differences between layers. The slab's free faces can set its gap. The melt's height is fixed by an assumed volume for each oxide, which the added thickness mostly repeats.", "note": "This is one small glass. Its step scatters from glass to glass by 0.6 to 1.2 V, depending on the layer, so only the mean of many is a prediction. A state's shares are as the DFT code divides it among the atoms, and another division would give other shares.", "zero_of_the_shifts": "The blank only adds HfO₂ to HfO₂, which should shift nothing, yet its vacuum step lies 0.26 ± 0.05 V from that of the stack with no layer, for an unknown cause. So the zero of these shifts is unsure by about that much, and those from the blank were mostly more negative than the measured ones. This layer's mean shift is negative from the blank and positive from the stack with no layer, so the calculation doesn't show which way it moves a threshold.", "threshold_shift_of_all_cells_V": {"mean": -0.128, "standard_error": 0.061, "cells": 125, "mean_from_the_stack_with_no_layer": 0.131}, "r2SCAN": {"vacuum_step_hafnia_less_silica_eV": -1.499, "slab_gap_eV": 2.67, "highest_filled_state_shares": {"O": 0.96, "Si": 0.0, "Hf": 0.04, "Ti": 0.01, "Mo": 0.0}, "lowest_empty_state_shares": {"O": 0.28, "Si": 0.0, "Hf": 0.02, "Ti": 0.43, "Mo": 0.27}, "threshold_shift_V": -0.428, "largest_force_left_eV_per_angstrom": 0.08, "dopants": {"Mo": {"effective_coordination_number": 3.85, "oxygen_bond_angstrom": 1.762, "share_of_its_oxygens_on_Si": 0.12, "share_of_its_oxygens_on_Hf": 0.38}, "Ti": {"effective_coordination_number": 4.43, "oxygen_bond_angstrom": 1.883, "share_of_its_oxygens_on_Si": 0.14, "share_of_its_oxygens_on_Hf": 0.64}}, "Si_O_Si_bridges": 45, "oxygens_on_one_Si": 6, "O_O_bonds": 0}, "structure_from_the_learned_potentials": {"cell_angstrom": [10.5, 10.5, 29.0], "elements": "O O O O Si O O Si Si Si O O Si O O O O Si Si O O O O O Si Si O Si O O O O O Si Si Si O Si Si Si Si O O O O O O Si O O O O O O O O O O Si Si Si O O Si O O Si O O O Si O O O O O Hf O O Hf O O O O Hf O O O O O O O Hf O Hf O Hf O O Hf O O Hf Hf Hf Hf O Hf Hf O O Hf O O Hf O O O O O O Hf Hf O Hf O O O O O Hf Hf Hf O O Hf O Hf O O Hf O O O Ti Mo Ti O O O Mo Ti Ti O O O Ti O O O O O O O O O O O O Ti", "tags": "10110100000110001001000101100101011111111000110110010101111011101001000121111222212212211111221112221112111221121212212121112112121222221221122211111111111111111111111111", "positions_angstrom": [[1.504, 5.954, 10.527], [8.428, 9.501, 7.216], [1.44, 2.665, 9.182], [0.97, 5.484, 13.142], [6.46, 1.243, 5.739], [7.402, 6.312, 10.334], [7.334, 5.438, 5.456], [0.918, 10.482, 6.254], [5.293, 10.36, 7.984], [8.407, 6.592, 5.915], [3.147, 2.494, 5.822], [9.141, 5.656, 12.013], [6.862, 7.743, 10.795], [2.041, 4.934, 5.793], [6.105, 4.55, 7.706], [6.341, 0.931, 7.332], [4.752, 10.341, 9.577], [0.314, 2.493, 8.066], [7.405, 8.448, 7.911], [2.123, 9.54, 9.695], [0.814, 1.424, 6.976], [8.409, 8.034, 5.084], [5.873, 8.886, 7.523], [4.667, 5.147, 9.977], [0.693, 5.272, 6.66], [5.768, 3.516, 13.166], [4.319, 3.366, 13.887], [3.574, 0.929, 5.868], [9.287, 2.164, 8.459], [5.547, 2.773, 9.435], [3.861, 0.274, 7.343], [6.045, 2.465, 11.955], [2.281, 0.068, 5.356], [0.664, 9.316, 9.045], [1.929, 5.189, 11.882], [9.894, 5.109, 13.338], [5.842, 4.992, 12.445], [0.487, 6.342, 9.353], [9.305, 1.267, 9.867], [8.537, 5.223, 10.594], [3.328, 10.309, 10.458], [7.872, 6.982, 7.407], [10.147, 10.115, 5.305], [5.003, 0.852, 5.07], [6.969, 9.389, 15.019], [0.056, 7.89, 9.494], [0.218, 3.897, 7.325], [6.762, 2.569, 10.511], [2.678, 1.252, 10.892], [9.927, 5.966, 5.889], [1.153, 6.205, 7.888], [5.331, 7.356, 11.222], [7.592, 0.254, 5.079], [2.915, 1.138, 14.203], [3.555, 4.084, 7.833], [7.737, 1.25, 10.323], [3.401, 5.763, 12.205], [7.834, 3.785, 10.485], [1.461, 2.306, 10.753], [6.264, 4.364, 6.074], [4.826, 5.814, 11.452], [9.992, 10.344, 9.517], [9.692, 5.369, 9.474], [4.898, 4.13, 8.747], [10.384, 1.851, 10.991], [6.743, 2.852, 5.625], [3.355, 4.049, 6.208], [1.877, 3.583, 11.633], [0.94, 9.397, 7.458], [4.732, 4.597, 5.519], [8.635, 9.6, 5.607], [7.308, 8.656, 9.53], [4.529, 9.525, 22.115], [9.27, 9.674, 18.49], [4.497, 3.867, 16.506], [4.06, 2.232, 18.447], [6.371, 3.105, 16.451], [7.298, 0.779, 23.875], [2.0, 9.524, 21.909], [0.758, 2.526, 23.497], [7.298, 7.782, 23.887], [2.008, 3.351, 16.176], [7.298, 4.274, 23.881], [4.855, 4.28, 23.924], [5.373, 2.557, 20.0], [4.855, 7.774, 23.926], [4.534, 2.528, 22.11], [8.378, 7.504, 16.914], [9.744, 3.518, 15.886], [6.898, 3.167, 14.309], [4.312, 9.939, 18.073], [6.288, 4.266, 20.223], [6.003, 2.526, 23.504], [9.777, 9.525, 22.118], [8.851, 2.222, 14.578], [7.843, 1.591, 16.291], [3.311, 4.206, 18.214], [4.856, 0.778, 23.926], [7.249, 6.034, 21.926], [6.002, 9.525, 23.507], [1.852, 9.184, 18.629], [1.032, 0.638, 19.942], [8.022, 1.013, 18.394], [0.753, 6.026, 23.5], [0.012, 2.389, 20.058], [2.612, 0.781, 18.647], [7.212, 4.9, 16.416], [3.415, 7.776, 22.395], [5.998, 6.027, 23.507], [4.38, 6.044, 18.509], [6.378, 0.721, 19.878], [8.662, 7.778, 22.408], [1.914, 5.589, 17.948], [7.248, 9.527, 21.922], [2.566, 7.287, 18.822], [4.532, 6.028, 22.107], [10.11, 4.28, 23.928], [8.98, 1.028, 20.289], [2.051, 7.779, 23.873], [6.327, 8.102, 19.601], [9.778, 6.03, 22.114], [9.579, 6.001, 19.629], [5.169, 9.666, 19.937], [1.568, 2.919, 18.729], [3.418, 4.277, 22.392], [3.748, 0.665, 20.368], [10.354, 0.845, 14.832], [2.005, 2.528, 21.909], [3.798, 7.873, 20.308], [2.052, 4.273, 23.866], [0.171, 9.268, 19.88], [3.42, 0.776, 22.392], [8.666, 4.278, 22.407], [10.111, 0.778, 23.926], [9.781, 2.53, 22.114], [0.757, 9.524, 23.499], [0.778, 7.242, 19.771], [8.668, 0.777, 22.404], [2.051, 0.774, 23.863], [9.929, 5.246, 17.752], [5.792, 6.093, 19.948], [2.002, 6.032, 21.913], [10.109, 7.774, 23.931], [7.254, 2.532, 21.92], [5.346, 10.159, 16.474], [7.067, 9.86, 13.364], [3.484, 2.611, 15.336], [2.062, 0.617, 16.676], [9.714, 2.327, 18.19], [6.881, 9.802, 17.677], [1.083, 10.206, 15.433], [3.538, 10.05, 13.661], [7.884, 8.299, 18.455], [5.017, 1.388, 15.984], [0.29, 8.982, 16.257], [9.508, 4.194, 20.37], [8.716, 5.79, 16.348], [9.622, 3.522, 13.317], [8.217, 0.684, 13.249], [6.731, 2.617, 18.345], [7.682, 6.217, 18.996], [5.501, 0.034, 13.112], [1.873, 9.25, 14.099], [4.345, 9.331, 15.24], [3.717, 4.093, 20.233], [3.549, 9.581, 11.883], [7.459, 8.508, 12.128], [8.966, 7.937, 20.247], [9.337, 5.906, 14.635], [0.374, 3.632, 17.22]]}, "structure_after_r2SCAN": {"cell_angstrom": [10.5, 10.5, 29.0], "elements": "O O O O Si O O Si Si Si O O Si O O O O Si Si O O O O O Si Si O Si O O O O O Si Si Si O Si Si Si Si O O O O O O Si O O O O O O O O O O Si Si Si O O Si O O Si O O O Si O O O O O Hf O O Hf O O O O Hf O O O O O O O Hf O Hf O Hf O O Hf O O Hf Hf Hf Hf O Hf Hf O O Hf O O Hf O O O O O O Hf Hf O Hf O O O O O Hf Hf Hf O O Hf O Hf O O Hf O O O Ti Mo Ti O O O Mo Ti Ti O O O Ti O O O O O O O O O O O O Ti", "tags": "10110100000110001001000101100101011111111000110110010101111011101001000121111222212212211111221112221112111221121212212121112112121222221221122211111111111111111111111111", "positions_angstrom": [[1.687, 5.988, 10.47], [8.428, 9.501, 7.216], [1.453, 2.644, 9.172], [1.024, 5.559, 13.033], [6.46, 1.243, 5.739], [7.488, 6.263, 10.224], [7.334, 5.438, 5.456], [0.918, 10.482, 6.254], [5.293, 10.36, 7.984], [8.407, 6.592, 5.915], [3.147, 2.494, 5.822], [9.084, 5.634, 12.047], [6.979, 7.672, 10.779], [2.041, 4.934, 5.793], [6.105, 4.55, 7.706], [6.341, 0.931, 7.332], [4.773, 10.36, 9.574], [0.314, 2.493, 8.066], [7.405, 8.448, 7.911], [2.156, 9.529, 9.704], [0.814, 1.424, 6.976], [8.409, 8.034, 5.084], [5.873, 8.886, 7.523], [4.713, 5.137, 9.992], [0.693, 5.272, 6.66], [5.939, 3.427, 13.161], [4.504, 3.251, 13.901], [3.574, 0.929, 5.868], [9.287, 2.164, 8.459], [5.557, 2.769, 9.43], [3.861, 0.274, 7.343], [6.123, 2.382, 11.937], [2.281, 0.068, 5.356], [0.696, 9.304, 9.052], [2.032, 5.195, 11.833], [9.982, 5.115, 13.285], [5.962, 4.91, 12.444], [0.568, 6.333, 9.379], [9.33, 1.251, 9.856], [8.589, 5.172, 10.594], [3.361, 10.308, 10.463], [7.872, 6.982, 7.407], [10.147, 10.115, 5.305], [5.003, 0.852, 5.07], [7.292, 9.205, 14.956], [0.102, 7.874, 9.524], [0.218, 3.897, 7.325], [6.795, 2.528, 10.476], [2.693, 1.237, 10.906], [9.927, 5.966, 5.889], [1.153, 6.205, 7.888], [5.473, 7.289, 11.289], [7.592, 0.254, 5.079], [3.224, 0.95, 14.221], [3.555, 4.084, 7.833], [7.759, 1.203, 10.287], [3.511, 5.697, 12.239], [7.88, 3.738, 10.469], [1.483, 2.298, 10.746], [6.264, 4.364, 6.074], [4.934, 5.753, 11.483], [10.027, 10.332, 9.514], [9.832, 5.299, 9.573], [4.898, 4.13, 8.747], [10.404, 1.847, 10.98], [6.743, 2.852, 5.625], [3.355, 4.049, 6.208], [1.919, 3.593, 11.592], [0.94, 9.397, 7.458], [4.732, 4.597, 5.519], [8.635, 9.6, 5.607], [7.325, 8.64, 9.529], [4.809, 9.332, 22.086], [9.554, 9.497, 18.505], [4.811, 3.684, 16.5], [4.331, 2.047, 18.402], [6.687, 2.917, 16.414], [7.578, 0.586, 23.845], [2.28, 9.331, 21.879], [1.038, 2.333, 23.468], [7.578, 7.588, 23.857], [2.322, 3.215, 16.199], [7.577, 4.081, 23.852], [5.134, 4.087, 23.894], [5.649, 2.343, 19.96], [5.134, 7.581, 23.896], [4.813, 2.335, 22.08], [8.725, 7.314, 16.96], [10.065, 3.421, 15.834], [7.11, 3.076, 14.262], [4.588, 9.761, 18.052], [6.569, 4.053, 20.169], [6.283, 2.333, 23.474], [10.056, 9.332, 22.088], [9.149, 2.14, 14.48], [8.197, 1.47, 16.206], [3.601, 4.034, 18.194], [5.136, 0.585, 23.896], [7.529, 5.841, 21.896], [6.281, 9.332, 23.477], [2.103, 9.005, 18.549], [1.312, 0.452, 19.909], [8.33, 0.832, 18.349], [1.032, 5.833, 23.47], [0.299, 2.21, 20.032], [2.885, 0.596, 18.605], [7.503, 4.722, 16.464], [3.695, 7.583, 22.365], [6.277, 5.834, 23.477], [4.674, 5.858, 18.501], [6.656, 0.51, 19.854], [8.942, 7.585, 22.379], [2.198, 5.416, 17.92], [7.527, 9.334, 21.892], [2.847, 7.115, 18.772], [4.812, 5.835, 22.077], [10.39, 4.087, 23.899], [9.255, 0.868, 20.251], [2.331, 7.586, 23.843], [6.6, 7.923, 19.555], [10.058, 5.836, 22.084], [9.874, 5.815, 19.622], [5.428, 9.474, 19.924], [1.85, 2.759, 18.727], [3.698, 4.084, 22.362], [4.024, 0.487, 20.338], [10.822, 0.969, 14.496], [2.284, 2.336, 21.879], [4.05, 7.706, 20.276], [2.331, 4.08, 23.836], [0.471, 9.083, 19.863], [3.7, 0.583, 22.363], [8.946, 4.085, 22.377], [10.391, 0.584, 23.897], [10.06, 2.337, 22.085], [1.036, 9.331, 23.469], [1.077, 7.064, 19.743], [8.948, 0.584, 22.374], [2.331, 0.581, 23.833], [10.223, 5.071, 17.762], [6.098, 5.89, 19.93], [2.282, 5.84, 21.884], [10.389, 7.581, 23.901], [7.533, 2.339, 21.89], [5.645, 9.986, 16.461], [7.352, 9.721, 13.32], [3.772, 2.458, 15.368], [2.293, 0.531, 16.646], [10.015, 2.153, 18.147], [7.195, 9.642, 17.616], [1.319, 10.226, 15.317], [3.82, 9.878, 13.668], [8.181, 8.125, 18.463], [5.348, 1.218, 15.952], [0.227, 9.214, 16.087], [9.79, 4.007, 20.347], [9.005, 5.603, 16.361], [9.79, 3.521, 13.258], [8.471, 0.584, 13.213], [7.009, 2.391, 18.304], [7.976, 6.027, 19.02], [5.758, -0.167, 13.063], [2.17, 9.073, 14.206], [4.678, 9.139, 15.233], [3.996, 3.9, 20.209], [3.648, 9.561, 11.867], [7.704, 8.368, 12.082], [9.263, 7.753, 20.232], [9.491, 5.855, 14.63], [0.66, 3.478, 17.208]]}, "run_times": ["melt and quench of 2 cells with the learned potential PET-MAD, 64 runs (170 atoms): 2,052 to 5,872 s each on 4 vCPUs (AMD EPYC, Intel Xeon).", "r²SCAN relaxation, 127 runs (170 atoms): 117 to 719 s each on 16 vCPUs (AMD EPYC, Intel Xeon).", "HSE06 single point, 4 runs (170 atoms): 478 to 1,026 s each on 16 vCPUs (AMD EPYC, Intel Xeon)."]}